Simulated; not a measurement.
{"formula": "SnGe3", "space_group": "P-4m2", "property": "surface energy and work function", "of": {"face": "(1 0 0)", "termination": "half a plane of Ge, with SnGe at 2.09 Å beneath it as cut"}, "method": {"name": "r²SCAN on a slab", "program": "dft", "known_error": "In our r²SCAN tests, work functions were 0.2 eV too low on average and up to 0.7 (37 faces of 16 crystals), and five elements' mean surface energies within 21% of measurement; compounds' are untested."}, "notes": ["The surface stress is rough: in our test on one face of a metal, it went from 0.8 to 1.9 N/m with the mesh and the thickness.", "The cut leaves half of one plane on each side, and a face that ends in a whole plane can have very different values.", "The cut breaks 4.0 Ge–Ge (2.50 Å) and 4.0 Sn–Ge (2.62 Å) bonds per nm², for the two new faces together.", "The slab is bare and stoichiometric. A learned potential (PET-OMat) chose its cut and starting positions, from which r²SCAN relaxed it. A reconstruction may have been missed, and no other thickness was tried.", "The values leave out spin–orbit coupling.", "The remaining notes are on the crystal's structure and ground state.", "r²SCAN puts grey tin, the reference for Sn, about 0.1 eV per atom too far below white tin, the metal (against the real difference in Mehl et al., arXiv:2010.07168). So a metal's formation energy can be about 0.1 eV too high for each Sn atom, as our fit to measured intermetallics also finds, with a wide scatter. That changes its energy above the hull only where elemental Sn is a competing phase."], "caution": "Some of these results are doubtful; see the notes after them.", "structure": {"cell": {"a": 4.17, "c": 5.929}, "sites": [["Sn", "1a", 0, 0, 0], ["Ge", "1c", 0.5, 0.5, 0.5], ["Ge", "2g", 0, 0.5, 0.2675]], "relaxed_in": "r²SCAN", "starting_structure": "an ordered model of a disordered alloy, made by putting other elements into a structure from the Materials Project or the Crystallography Open Database and relaxing it with the learned potential PET-OMat", "slab": {"atoms": 32, "thickness_A": 16.7, "surface_cell": {"a": 4.17, "b": 11.86, "gamma": 90.0}}}, "values": {"surface_energy_J_per_m2": 1.04, "work_function_eV": 4.81, "tensile_surface_stress_averaged_over_directions_N_per_m": -0.4, "outer_atoms_move_out_from_slab_middle_A": {"Ge": {"least": -1.17, "greatest": -0.23}}}, "ground_state": {"method": "r²SCAN", "program": "dft", "energy_above_hull_meV_per_atom": 48, "magnetic_order": "none"}, "notes_on_the_results": {"notes": ["Relaxing forms new Ge–Ge bonds of 2.65 Å in place of severed ones.", "It moves Ge atoms by up to 1.2 Å, so the values are of a face that has rearranged, and may no longer end as it was cut.", "Another cut of this face gives 1.0 J/m², as the mean of its two sides.", "The remaining notes are on the crystal's structure and ground state.", "The ground state's bands, in r²SCAN, touch or overlap only slightly, and that functional can close a real gap."]}, "run_times": {"this_property": ["The learned potential PET-OMat, first guess at the structure, which DFT may not use (4 atoms): 11 s on 4 vCPUs (Intel Xeon).", "The learned potential PET-OMat, screening and relaxations of candidate slabs, 4 runs (at most 112 atoms): from 31 s (1 face) to 2.5 min (12 faces) on 16 vCPUs (Intel Xeon), summing to 4.3 min.", "r²SCAN relaxation in a fixed cell, 4 runs (cell with vacuum): from 34 s (16 atoms, 63 k-points, 7 steps) to 2.3 min (32 atoms, 36 k-points, 11 steps) on 16 vCPUs (AMD EPYC), summing to 4.5 min.", "r²SCAN single point, 5 runs: from 11 s (8 atoms, 1,001 k-points) to 58 s (24 atoms, 91 k-points, cell with vacuum) on 16 vCPUs (AMD EPYC), summing to 3.2 min.", "r²SCAN single point, 3 runs: from 31 s (4 atoms, 2,080 k-points) to 46 s (8 atoms, 1,040 k-points) on 4 vCPUs (AMD EPYC), summing to 1.9 min.", "Together these used 3.4 vCPU-hours.", "These runs were for 4 cuts of its faces together."]}}